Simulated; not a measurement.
{"formula": "Ca3Au4Sn", "space_group": "R-3m", "property": "optical response and colour of a metal", "method": {"name": "r²SCAN", "program": "dft", "known_error": "In our tests on 21 metals, its reflectance near 633 nm missed the measured one by 4 percentage points in the median, but by 19 to 28 in copper, TiN and AuAl₂, and in an earlier test by 38 in VN."}, "notes": ["The spectrum is that of independent particles, without local fields or spin–orbit coupling. The free electrons' damping isn't calculated, but taken as 0.1 eV. The transitions between bands are smeared by 0.1 eV, and their lifetimes, which would smooth peaks and dips, are left out.", "A reflectance is a flat surface's at normal incidence, and the colour is that of its mirror reflection in daylight. They and ε are means over polarisations. The film is free-standing and has that mean ε, and the sunlight is AM1.5G. The sphere is far smaller than the wavelength, and a value for a range is a mean over photon energy.", "r²SCAN puts the filled d bands of Au too high, so any transitions from them begin too low, in a true metal by some tenths of an eV.", "The lowest plasmon is taken as the first energy at which ε₁ rises through zero with an ε₂ under 2, or under 5 if that zero is sharp. The strongest peak of energy loss can lie far higher. Over 8 eV ε₁ often grazes zero, so the plasmon can be many eV wide, and another zero could have counted. Its energy hasn't been tested against measurement."], "structure": {"cell": {"a": 5.027, "c": 24.759}, "sites": [["Ca", "3a", 0, 0, 0], ["Ca", "6c", 0, 0, 0.2446], ["Au", "6c", 0, 0, 0.1214], ["Au", "6c", 0, 0, 0.3736], ["Sn", "3b", 0, 0, 0.5]], "relaxed_in": "r²SCAN", "starting_structure": "a calculated one from the Alexandria database"}, "values": {"unscreened_plasma_energy_of_free_electrons_eV": 4.02, "least_unscreened_plasma_energy_over_polarisations_eV": 3.8, "polarisation_of_plasmon_and_onset": "none, as they are those of the mean ε", "lowest_plasmon_eV": 11.53, "interband_onset_eV": null, "reflectance_percent": {"450 nm": 62, "550 nm": 67, "633 nm": 66, "650 nm": 65}, "permittivity_at_633_nm": {"ε1": -11, "ε2": 22}, "interband_ε2": {"0.5 eV": 77, "0.75 eV": 46, "1 eV": 40, "1.25 eV": 34, "1.5 eV": 26, "2 eV": 21, "3 eV": 7.3, "5 eV": 4.9}, "plasmonic_quality_−ε1/ε2_at_633_nm": 0.48, "colour_CIELAB": {"L*": 85, "a*": -3, "b*": 4, "C*": 4}, "sunlight_absorbed_by_an_opaque_piece_percent": 34, "daylight_through_a_10_nm_film_percent": 24, "width_of_hyperbolic_range_eV": 0.0, "absorption_of_a_small_sphere_in_water_um2_per_um3": {"400 to 700 nm": 21, "700 to 1350 nm": 4.4}, "mean_interband_ε2_from_800_to_2500_nm": 41}, "ground_state": {"method": "r²SCAN", "program": "dft", "energy_above_hull_meV_per_atom": 85, "magnetic_order": "none"}, "notes_on_the_results": {"notes": ["The free electrons' plasma energy is 4.02 eV (4.1 across c and 3.8 along c). The mean ε₁ first rises through zero at 4.40 eV, but with an ε₂ of 5.2 that is too damped to count as a plasmon. The lowest zero that is sharp, or has little loss, is the plasmon at 11.53 eV.", "Up to 8 eV, the mean ε₂ of the transitions between bands has a local peak of 5.9 at 4.6 eV. It is already over 1 at 0.3 eV, the lowest energy that is looked at, so no onset is given. A clear window, in which it stays under 1 just above the plasmon, is looked for only where the plasmon lies under 5 eV.", "At 633 nm, depending on the polarisation, it reflects 64% across c and 70% along c, a contrast of 6 points.", "Between 0.5 and 5 eV, a small sphere of it in water absorbs with its most prominent peak at 3.67 eV, where its cross-section for each volume is 85 μm² per μm³ and ε is −3.1 + 3.9i for the polarisation that absorbs most. The sphere's plasmon needs ε₁ near −3.5 and a small ε₂.", "From 1.18 eV to 1.67 eV, ε₁ is negative for one polarisation and positive for another, and that is the widest of several such stretches. But to count as hyperbolic it has to be larger in size than ε₂ in both, and no such range is 0.05 eV wide. Within that stretch it comes nearest at 1.44 eV, where ε is −15 + 25i across c and 6.8 + 31i along c."]}, "run_times": {"this_property": ["r²SCAN single point with independent-particle optics (8 atoms, 392 k-points, 128 bands, k·p interpolation between the k-points): 88 s on 4 vCPUs (AMD EPYC)."]}}